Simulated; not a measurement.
{"title": "HF splitting its H–F bond, from starts over GaF and N, on GaN(10-10), with one F on each top Ga and one H on each top N", "sort": "a cation's further halogenation", "process": "chemical etching, by neutral molecules or atoms in a vacuum, with no ions, light or solvent", "equation": "*GaF + HF(g) → *GaF–F + H (on 1 N)", "notation": "A star marks an atom that is bound to the rest of the solid, a dot a dangling bond, and (g) one molecule or atom in the gas. A cation is written with every halogen that touches it, shared ones included, and without its other anions, so that isn't its valence.", "surface": "GaN(10-10), with one F on each top Ga and one H on each top N.", "molecules": ["HF, hydrogen fluoride"], "series": [{"series": "A molecule parts over two of the surface's atoms (the proton's relay: none; the surface: GaN(10-10), with one F on each top Ga and one H on each top N; the site: 1; the cation's halogens: F; the atoms to which its halves are drawn: Ga and N)", "what_changes": "the etchant", "here": "HF"}, {"series": "A molecule parts over two of the surface's atoms (the etchant: HF; the surface: GaN(10-10), with one F on each top Ga and one H on each top N; the site: 1; the cation's halogens: F; the atoms to which its halves are drawn: Ga and N)", "what_changes": "the proton's relay", "here": "none"}, {"series": "A molecule parts over two of the surface's atoms (the etchant: HF; the proton's relay: none; the cation's halogens: F; the atoms to which its halves are drawn: a cation and N)", "what_changes": "the surface and its site", "here": "GaN(10-10), with one F on each top Ga and one H on each top N; site 1, Ga and N"}], "method": {"slab": "The slab was cut from the bulk crystal, with 4 bilayers and the same ending on its back. That and the lowest 2 bilayers are held. The best arrangements from annealing with the learned potential PET-MAD-S were at most 0.01 eV lower in DFT. For this record DFT relaxed all but the 60 held atoms of the slab's 120 (Ga₄₈N₄₈H₁₂F₁₂), in a periodic cell of 10.85 by 10.35 Å at 118° (0.99 nm²) that is 27.5 Å high. The cell's sides and the held atoms' places were set beforehand, with our DFT code, another plane-wave PAW code.", "dft": "Plane-wave PAW DFT in VASP 6.6.1, with a cutoff of 500 eV, the Γ point alone, Gaussian smearing of 0.01 eV and a dipole correction. Each gas is one molecule in a box, at the same cutoff. The PAW datasets are VASP's F_GW_new, Ga_d, H_GW and N_GW_new, whose projectors are applied in real space on slabs. Structures were converged on r²SCAN+rVV10's own forces, to 0.03 eV/Å unless a doubt says otherwise, by our optimiser, in which a learned potential only chooses the next point. Each energy is then a single point from a fresh start, with its total moment held at a whole number. Where a closed shell on a slab had orbitals that polarise easily, or a narrow gap, a start with opposed moments was tried too, and a triplet if that won, if the gap was narrow or, in r²SCAN+rVV10, if one atom had filled and empty levels close together. A molecule with a small gap was tried at other total moments. Other methods began from r²SCAN+rVV10's moments, and on a slab kept an open shell's total. The lowest state is given, and that search can miss a lower one. The values in HSE06-D3(BJ), rev-vdW-DF2 and RPBE are such single points on r²SCAN+rVV10's structures, and not those methods' own minima or saddles. RPBE has no dispersion term, so can put a state that dispersion binds, as it does a large adsorbed molecule, far too high. Short launches in RPBE start each run, seed its spins, and print the charges of r²SCAN+rVV10's orbitals, which they then hold still. Their energies and forces, of which VASP can warn, aren't used. HSE06's exact exchange is on VASP's coarser grid (PRECFOCK = Fast), which by an estimate puts about 1% of such cases off by 0.02 to 0.05 eV, or over 10% of a small value.", "search": "Paths were searched with the potential PET-MAD (PET-MAD-S 1.6, learned from r²SCAN without spin), with D3(BJ) added. From 2 choices of reacting atoms it relaxed 108 poses with the bonds half made, tried to climb from 14 of them to saddles, and drove the bonds from 10 other starts, and found 15 paths, repeats included. One of the lowest paths was then tried in DFT. Each saddle has a negative curvature in DFT, and was followed down on both sides. A lower path, or another reaction altogether, may exist. Any barrier between the gas and the path's start wasn't searched for in DFT. Beside those counts, a second search from 35 new starts, with another learned potential, offered DFT no further path.", "zero_point_terms": "They are harmonic, from the vibrations of 11 atoms at and around the reacting bonds, with all the others held. DFT's are from central differences of 0.03 Å, which soften the turning of an X–H, so that a free H₂'s or HF's reads up to about 200i cm⁻¹. "}, "known_errors": ["This sort of step hasn't been checked against measurements. Where 17 saddles from the same search were set against experiments, mostly for small molecules on silicon and metals, r²SCAN+rVV10's energy from the gas was off by 0.38 eV on average (70% of their mean size), and too low in 16. These checks, and any counts of repeated searches, are from calculations in our DFT code, another code. The quickest 26 of 28 steps that were searched afresh in both codes had the same sort of outcome, though in one a search found only a part of the path. Their r²SCAN+rVV10 barriers and other energies differed by a mean 0.018 eV (under 2%), and by at most 0.05 eV but for two reaction energies (0.13 and 0.28 eV), whose searches probably found different products. The other 2 weren't compared.", "In a random 44 steps with a whole barrier, a harder search from another seed moved that by a mean 0.04 eV (3%), and lowered no highest saddle by over 0.05 eV, but in two it found only a barrier 0.3 or 0.5 eV (5 or 48%) higher. Of eight with a partial or stray path, it lowered one by 1.05 eV (75% of those barriers' mean). Of 11 with no barrier, it gave a saddle in one. ", "Energies are electronic ones, extrapolated to no smearing, with no zero-point, thermal or entropy terms and no spin–orbit coupling. They hold for this slab and coverage, and the slab's size wasn't varied for this case."], "doubts": ["Some of these results are doubtful; see the notes after them."], "reacting_bonds": {"mechanism_searched": "The molecule's F goes to Ga. Its H is drawn towards N, but may end elsewhere.", "site_and_mechanism": "over two bonded atoms", "bonds_to_form": ["Ga85–F121"], "bonds_to_break": ["F121–H122"], "pairs_that_the_search_drew_together": ["N81–H122"], "bonds_free_to_break_or_stay": ["Ga85–N81"]}, "outcome": "One saddle was found on the path.", "values": [{"quantity": "barrier, for a later part of the step", "definition": "The energy of the saddle less that of the adsorbed complex. The path itself starts 0.42 eV above the latter, and no barrier between those two was calculated.", "eV": {"r²SCAN+rVV10": 1.72, "HSE06-D3(BJ)": 1.95, "rev-vdW-DF2": 1.83, "RPBE": 2.13}, "agreement": "The slab's 3 methods with dispersion span 0.23 eV, or 13% of r²SCAN+rVV10's value.", "zero_point_term_to_add_eV": {"r²SCAN+rVV10": -0.09}}, {"quantity": "saddle's energy from the gas, for a later part of the step", "definition": "The energy of the saddle less that of the reactants apart. It's negative where the saddle lies below the gas's level.", "eV": {"r²SCAN+rVV10": 1.09, "HSE06-D3(BJ)": 1.41, "rev-vdW-DF2": 1.31, "RPBE": 1.93}, "agreement": "The slab's 3 methods with dispersion agree on the sign, and span 0.32 eV, or 29% of r²SCAN+rVV10's value. RPBE, without dispersion, has the same sign as r²SCAN+rVV10.", "zero_point_term_to_add_eV": {"r²SCAN+rVV10": -0.01}}, {"quantity": "reverse barrier, for a part of the step", "definition": "The energy of the saddle less that of the path's end.", "eV": {"r²SCAN+rVV10": 0.92, "HSE06-D3(BJ)": 0.99, "rev-vdW-DF2": 0.95, "RPBE": 1.1}, "agreement": "The slab's 3 methods with dispersion span 0.07 eV, or 8% of r²SCAN+rVV10's value.", "zero_point_term_to_add_eV": {"r²SCAN+rVV10": -0.12}}, {"quantity": "adsorption energy", "definition": "The energy of the adsorbed complex less that of the reactants apart. It's negative where the gas binds, before it reacts. Only places near the reacting sites were searched.", "eV": {"r²SCAN+rVV10": -0.63, "HSE06-D3(BJ)": -0.54, "rev-vdW-DF2": -0.51, "RPBE": -0.19}, "agreement": "The slab's 3 methods with dispersion agree on the sign, and span 0.12 eV, or 19% of r²SCAN+rVV10's value. RPBE, without dispersion, has the same sign as r²SCAN+rVV10.", "zero_point_term_to_add_eV": {"r²SCAN+rVV10": 0.08}}, {"quantity": "reaction energy", "definition": "The energy of the path's end less that of the reactants apart. It's negative where the step releases energy. The product is the minimum in which this path ends, and may not be the lowest.", "eV": {"r²SCAN+rVV10": 0.17, "HSE06-D3(BJ)": 0.42, "rev-vdW-DF2": 0.36, "RPBE": 0.84}, "agreement": "The slab's 3 methods with dispersion agree on the sign, and span 0.25 eV, or 147% of r²SCAN+rVV10's value. RPBE, without dispersion, has the same sign as r²SCAN+rVV10.", "zero_point_term_to_add_eV": {"r²SCAN+rVV10": 0.11}}], "notes": ["A separate search over sites and conformers found no product of this equation alone that lies more than 0.05 eV below this path's."], "states": {"about": "All of these are r²SCAN+rVV10's, unless a key names another method. An atom's number is its place in the cell, and a bonded neighbour is any atom within about 1.3 times the sum of the covalent radii, which at a saddle can be a mere contact. Energies count from the surface before the step, with any arriving gas far away. An imaginary wavenumber is from DFT's curvature along a direction that the optimiser's model gave, so its size is roughly a lower limit. Stiff vibrations are the harmonic ones above 1300 cm⁻¹, of the atoms around the reacting bonds alone. A slab's gap and edges are those of the whole thin slab at its k-points, surface states and underside included, so they aren't the material's own. Where a molecule has no bound empty level, its LUMO is a state of its box. The dipole is the whole cell's, and is positive where its positive end is on top. Bader's charges are from VASP's smooth valence density, in basins that critic2 found, and in tests lay up to 0.23 e from those of our DFT code (about 6% of Si's, and 10% of H's). ", "in_order": [{"state": "the surface before the step", "is": "a minimum", "lengths_Å": {"Ga85–N81": 1.94}, "stiff_vibrations_per_cm": [3362], "bonded_neighbours_Å": {"N81": "Ga75 1.93, Ga63 1.94, Ga85 1.94, Ga87 1.94", "Ga85": "F97 1.78, N91 1.94, N79 1.94, N81 1.94"}, "bader_charges_e": {"N81": -1.61, "Ga85": 1.75}, "gap_eV": {"r²SCAN+rVV10": 2.89, "HSE06-D3(BJ)": 3.85}, "band_edges_from_the_vacuum_eV": {"r²SCAN+rVV10": {"highest_filled": -8.09, "lowest_empty": -5.2}, "HSE06-D3(BJ)": {"highest_filled": -8.71, "lowest_empty": -4.86}}, "dipole_e_Å": -0.02}, {"state": "the arriving gas", "is": "a molecule of HF", "lengths_Å": {"F121–H122": 0.92}, "stiff_vibrations_per_cm": [4055], "bonded_neighbours_Å": {"F121": "H122 0.92", "H122": "F121 0.92"}, "bader_charges_e": {"F121": -0.77, "H122": 0.77}, "homo_lumo_gap_eV": {"r²SCAN+rVV10": 9.72, "HSE06-D3(BJ)": 10.73}}, {"state": "the adsorbed complex", "is": "a minimum off the path, the lowest that was found with the gas whole, which may lie at another site", "energy_eV": -0.63, "lengths_Å": {"F121–H122": 0.95, "H122–F99": 1.66, "F121–H106": 1.95}, "stiff_vibrations_per_cm": [3362, 3540], "bonded_neighbours_Å": {"F99": "Ga87 1.80", "H106": "N94 1.03", "F121": "H122 0.95", "H122": "F121 0.95"}, "bader_charges_e": {"F99": -0.75, "H106": 0.51, "F121": -0.81, "H122": 0.8, "sum over the atoms from the gas": -0.01}, "gap_eV": {"r²SCAN+rVV10": 2.9, "HSE06-D3(BJ)": 3.86}, "dipole_e_Å": -0.06}, {"state": "the path's start", "is": "a minimum", "energy_eV": -0.21, "lengths_Å": {"Ga85–F121": 2.09, "F121–H122": 1.04, "N81–H122": 2.73, "Ga85–N81": 2.02}, "other_bonds_since_the_reactants": "Ga90–F97 formed"}, {"state": "the saddle", "is": "a saddle", "energy_eV": 1.09, "lengths_Å": {"Ga85–F121": 1.96, "F121–H122": 1.11, "N81–H122": 1.38, "Ga85–N81": 2.25}, "angles_deg": {"H122–F121–Ga85": 75, "N81–Ga85–F121": 70}, "imaginary_wavenumber_per_cm": 661, "stiff_vibrations_per_cm": [1727, 3326], "bonded_neighbours_Å": {"N81": "Ga75 1.96, Ga87 1.98, Ga63 2.01, Ga85 2.25", "Ga85": "F97 1.87, F121 1.96, N91 1.90, N79 1.91, N81 2.25", "F121": "H122 1.11, Ga85 1.96", "H122": "F121 1.11"}, "bader_charges_e": {"N81": -1.65, "Ga85": 1.81, "F121": -0.73, "H122": 0.62, "sum over the atoms from the gas": -0.1}, "gap_eV": {"r²SCAN+rVV10": 2.89, "HSE06-D3(BJ)": 3.85}, "dipole_e_Å": -0.01, "other_bonds_since_the_reactants": "Ga90–F97 formed"}, {"state": "the path's end", "is": "a minimum", "energy_eV": 0.17, "lengths_Å": {"Ga85–F121": 1.78, "F121–H122": 2.04, "N81–H122": 1.01, "Ga85–N81": 3.1}, "stiff_vibrations_per_cm": [3232, 3585], "bonded_neighbours_Å": {"N81": "H122 1.01, Ga63 1.93, Ga75 1.94, Ga87 1.94", "Ga85": "F121 1.78, F97 1.78, N91 1.92, N79 1.97", "F121": "Ga85 1.78", "H122": "N81 1.01"}, "bader_charges_e": {"N81": -1.5, "Ga85": 1.83, "F121": -0.73, "H122": 0.4, "sum over the atoms from the gas": -0.33}, "gap_eV": {"r²SCAN+rVV10": 2.9, "HSE06-D3(BJ)": 3.86}, "dipole_e_Å": -0.07}]}, "structures": {"about": "Positions in Å of the reacting groups and the atoms that hold them, with the vacuum along +z. The minima and saddles are r²SCAN+rVV10's. The slab is periodic in its plane, so two bonded atoms may be printed a cell apart.", "the path's start": "Ga63 -0.93 8.33 14.02; Ga75 0.30 6.08 15.87; N79 -3.37 6.23 15.82; N81 -0.66 7.77 15.88; Ga85 -2.41 7.56 16.87; Ga87 0.48 9.12 16.66; N91 -3.21 9.32 16.72; F97 -3.70 7.13 18.22; F121 -1.21 7.15 18.54; H122 -0.36 7.73 18.59", "the saddle": "Ga63 -0.92 8.33 14.06; Ga75 0.34 6.05 15.83; N79 -3.42 6.22 15.83; N81 -0.60 7.77 15.97; Ga85 -2.63 7.57 16.92; Ga87 0.56 9.18 16.73; N91 -3.26 9.36 16.73; F97 -3.86 7.16 18.28; F121 -1.24 7.13 18.22; H122 -0.70 7.43 17.30", "the path's end": "Ga63 -0.90 8.35 13.94; Ga75 0.37 6.03 15.84; N79 -3.44 6.28 15.98; N81 -0.41 7.80 15.71; Ga85 -2.97 7.53 17.43; Ga87 0.57 9.11 16.78; N91 -3.29 9.33 16.83; F97 -4.25 7.29 18.65; F121 -1.42 7.08 18.18; H122 -1.26 7.65 16.23"}, "notes_on_the_results": {"doubts": ["The path's start lies 0.42 eV above the adsorbed complex. No path up to it was converged, so a higher saddle may lie there.", "By the path's start F97 has already moved by over 1 Å, with Ga90–F97 formed. No saddle was located for that, and one may lie higher."]}, "run_times": ["search for the step's paths with the learned potential PET-MAD and D3(BJ) (122 atoms): 1,596 s on 16 vCPUs (AMD EPYC).", "starts for a second search with the learned potential PET-MAD and D3(BJ) (122 atoms): 315 s on 8 vCPUs (Intel Xeon).", "searches for saddles and their ends with a learned potential, and not DFT (122 atoms): 158 s on one shared H100.", "r²SCAN+rVV10 relaxation in VASP, with the learned potential PET-MAD choosing the steps, 5 runs (120 to 122 atoms): 441 to 2,543 s each on 32 vCPUs (AMD EPYC).", "r²SCAN+rVV10 single point in VASP, after a rough start in RPBE, 8 runs (120 to 122 atoms): 298 to 492 s each on 32 vCPUs (AMD EPYC, Intel Xeon).", "r²SCAN+rVV10 relaxation of a molecule in VASP, with the learned potential PET-MAD choosing the steps (2 atoms): 112 s on 8 vCPUs (AMD EPYC).", "r²SCAN+rVV10 single point of a molecule in VASP, after a rough start in RPBE (2 atoms): 94 s on 8 vCPUs (AMD EPYC).", "r²SCAN+rVV10 search for saddles and their ends in VASP, with the learned potential PET-MAD choosing the steps (122 atoms): 5,380 s on 32 vCPUs (AMD EPYC).", "search for the lowest product with the learned potential PET-MAD and D3(BJ) (122 atoms): 353 s on 16 vCPUs (AMD EPYC).", "rev-vdW-DF2 single point of a molecule in VASP, after a rough start in RPBE (2 atoms): 34 s on 8 vCPUs (AMD EPYC).", "RPBE single point of a molecule in VASP, after a rough start in RPBE (2 atoms): 20 s on 8 vCPUs (AMD EPYC).", "HSE06-D3(BJ) single point of a molecule in VASP, after a rough start in RPBE (2 atoms): 30 s on 8 vCPUs (AMD EPYC).", "rev-vdW-DF2 single point in VASP, after a rough start in RPBE, 4 runs (120 to 122 atoms): 327 to 380 s each on 16 vCPUs (AMD EPYC, Intel Xeon).", "RPBE single point in VASP, after a rough start in RPBE, 4 runs (120 to 122 atoms): 282 to 343 s each on 16 vCPUs (AMD EPYC, Intel Xeon).", "HSE06-D3(BJ) single point in VASP, after a rough start in RPBE, 4 runs (120 to 122 atoms): 568 to 1,072 s each on 32 vCPUs (AMD EPYC, Intel Xeon).", "r²SCAN+rVV10 force constants by finite differences in VASP, 4 runs (120 to 122 atoms): 5,799 to 8,456 s each on 32 vCPUs (AMD EPYC, Intel Xeon).", "r²SCAN+rVV10 force constants by finite differences in VASP (2 atoms): 263 s on 8 vCPUs (AMD EPYC)."]}